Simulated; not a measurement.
{"formula": "CaZnOS", "space_group": "P6_3mc", "property": "the gap, split-off energies, and Rashba and valley splittings of an insulator", "method": {"name": "a study of the band edges with spin–orbit coupling, starting from the crystal as relaxed in r²SCAN", "program": "dft", "settings": {"functional": "r2SCAN"}, "run_in": "r²SCAN with spin–orbit coupling", "as_run": ["The DFT code calculated the crystal again in r²SCAN with spin–orbit coupling, self-consistently and with no atom moved."], "in_general": "The DFT code finds the band edges self-consistently with spin–orbit coupling, on the ground state's structure. A Rashba or other linear coefficient is half the slope at which the spins' branches part, from where time reversal joins them. In r²SCAN, split-off energies lie typically 5% under the measurements in Carrier and Wei (arXiv:cond-mat/0403409). One giant Rashba splitting matches Sakano's photoemission (arXiv:1205.3005). The gaps are too narrow. The DFT code gives the levels and spins. Our own scripts take their differences and slopes, and take the crystal field out of a split-off energy by Hopfield's model."}, "notes": ["The DFT code calculated the crystal again in r²SCAN with spin–orbit coupling, self-consistently and with no atom moved."], "structure": {"cell": {"a": 3.75, "c": 11.333}, "sites": [["Ca", "2b", "1/3", "2/3", 0], ["Zn", "2a", 0, 0, 0.229], ["O", "2a", 0, 0, 0.0616], ["S", "2b", "1/3", "2/3", 0.3107]], "relaxed_in": "r²SCAN", "starting_structure": "a calculated one from the Materials Project"}, "values": {"band_gap_with_spin–orbit_coupling_in_r²SCAN_in_eV": 3.37, "split-off_energy_of_the_valence_edge_in_r²SCAN_in_eV": null, "spin_splitting_at_the_valence_edge_in_r²SCAN_in_meV": 0, "linear_coefficient_of_the_valence_edge's_spin_splitting_in_r²SCAN_in_eV_Å": 0, "share_of_Rashba's_pattern_in_the_valence_edge's_spins_in_r²SCAN_in_%": 0, "share_of_the_valence_edge's_spins_on_one_axis_in_r²SCAN_in_%": null, "overall_share_of_the_valence_edge's_spins_on_one_axis_in_r²SCAN_in_%": null, "split-off_energy_of_the_conduction_edge_in_r²SCAN_in_eV": null, "spin_splitting_at_the_conduction_edge_in_r²SCAN_in_meV": 0, "linear_coefficient_of_the_conduction_edge's_spin_splitting_in_r²SCAN_in_eV_Å": 0.01, "share_of_Rashba's_pattern_in_the_conduction_edge's_spins_in_r²SCAN_in_%": 0, "share_of_the_conduction_edge's_spins_on_one_axis_in_r²SCAN_in_%": null, "overall_share_of_the_conduction_edge's_spins_on_one_axis_in_r²SCAN_in_%": null, "valley_splitting_of_the_valence_edge_in_r²SCAN_in_meV": 0}, "notes_on_the_results": {"notes": ["Band gap with the coupling: 3.37 eV, direct, at Γ, against 3.39 eV without it.", "Without the coupling, neither edge is a threefold level that lies clear of the other bands, so no split-off energy is given.", "Spins at the valence edge: the band's two branches lie within 1 meV of each other. Near Γ they have no splitting that is linear in k, or one with a coefficient under 0.05 eV Å.", "Spins at the conduction edge: the band's two branches lie within 1 meV of each other. Near Γ they have no splitting that is linear in k, or one with a coefficient under 0.05 eV Å. The fit gives about 0.014, which is too small for this tool to resolve."]}, "run_times": {"this_calculation": ["r²SCAN+SOC single point with band energies (8 atoms, 72 k-points, with a search for the band edges over many further k-points): 11 s on 16 vCPUs (AMD EPYC)."]}}